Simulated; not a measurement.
{"formula": "LaYO3", "space_group": "Imma", "property": "surface energy and band edges", "of": {"face": "(0 1 0)", "termination": "half a plane of LaO, with O at 1.47 Å beneath it as cut"}, "method": {"name": "r²SCAN on a slab, with HSE06 for the band edges that are marked so", "program": "dft", "known_error": "In our tests on ten faces, ionisation energies were on average 0.4 eV off in HSE06 and 0.8 in r²SCAN, and up to 1.1 and 1.7 too low (MgO), and seven faces' affinities 0.3 and 0.4 eV off on average, and up to 0.9 and 1.2; the surface energy is untested."}, "notes": ["The cut leaves half of one plane on each side, and a face that ends in a whole plane can have very different values.", "The cut breaks 22.4 La–O (2.47 to 3.17 Å) and 5.6 Y–O (2.32 Å) bonds per nm², for the two new faces together.", "The slab is bare and stoichiometric. A learned potential (PET-OMat) chose its cut and starting positions, from which r²SCAN relaxed it, with its middle held. A reconstruction may have been missed.", "The remaining notes are on the crystal's structure and ground state.", "The gap in r²SCAN is typically 20 to 30% too narrow, by our tests."], "caution": "Some of these results are doubtful; see the notes after them.", "values": {"surface_energy_J_per_m2": null, "ionisation_energy_eV": 3.6, "electron_affinity_eV": -0.74, "ionisation_energy_hse06_eV": 4.16, "electron_affinity_hse06_eV": -1.05, "tensile_surface_stress_averaged_over_directions_N_per_m": 0.3, "outer_atoms_move_out_from_slab_middle_A": {"La": 0.02, "O": -0.15}}, "structure": {"cell": {"a": 6.009, "b": 8.673, "c": 5.939}, "sites": [["La", "4e", 0, 0.25, 0.47], ["Y", "4a", 0, 0, 0], ["O", "4e", 0, 0.25, 0.8606], ["O", "8g", 0.25, 0.0808, 0.25]], "relaxed_in": "r²SCAN", "starting_structure": "a calculated one from the Alexandria database", "slab": {"atoms": 50, "thickness_A": 21.7, "surface_cell": {"a": 5.94, "b": 6.01, "gamma": 90.0}}}, "ground_state": {"method": "r²SCAN", "program": "dft", "energy_above_hull_meV_per_atom": 53, "magnetic_order": "none"}, "notes_on_the_results": {"notes": ["Relaxed in a learned potential, the crystal would itself distort in this face's cell. That may have lowered the surface energy by up to 0.22 J/m², so it isn't given as a value. The slab's free planes may have distorted too, so its other values are less sure.", "The slab's lowest empty level lies 1.4 eV below the crystal's conduction band. It isn't counted as a state of the face, since it is bound by under 0.7 eV, if at all, and so probably spreads into the vacuum.", "The remaining notes are on the crystal's structure and ground state.", "Another structure of this formula, one from the Materials Project in space group Pnma, lies 37 meV per atom below the crystal."]}, "run_times": {"this_property": ["The learned potential PET-OMat, first guess at the structure, which DFT may not use (10 atoms): 9 s on 4 vCPUs (AMD EPYC).", "The learned potential PET-OMat, screening and relaxations of candidate slabs, 3 runs (at most 128 atoms): from 54 s (1 face) to 11 min (13 faces) on 16 vCPUs, summing to 15 min.", "r²SCAN relaxation in a fixed cell, 5 runs (cell with vacuum): from 20 s (50 atoms, 9 k-points, 8 steps) to 48 s (90 atoms, 6 k-points, 6 steps) on 16 vCPUs, summing to 2.7 min.", "r²SCAN single point, 6 runs (cell with vacuum): from 12 s (30 atoms, 16 k-points) to 44 s (90 atoms, 8 k-points) on 16 vCPUs, summing to 2.5 min.", "r²SCAN single point, 4 runs: from 9 s (10 atoms, 96 k-points) to 17 s (30 atoms, 6 k-points, cell with vacuum) on 4 vCPUs (AMD EPYC), summing to 47 s.", "r²SCAN single point with band energies, 2 runs (cell with vacuum): 41 s (50 atoms, 16 k-points, bands at 22 k-points) and 1.9 min (90 atoms, 8 k-points, bands at 18 k-points) on 16 vCPUs (AMD EPYC).", "r²SCAN single point with band energies, 2 runs (10 atoms, bands at 1 k-point): 5 s (45 k-points) and 6 s (48 k-points) on 4 vCPUs (AMD EPYC).", "HSE06 single point with band energies (10 atoms, 45 k-points, bands at 5 k-points): 13 s on 16 vCPUs (AMD EPYC).", "HSE06 single point, 2 runs (cell with vacuum): 29 s (30 atoms, 6 k-points) and 83 s (60 atoms, 3 k-points) on 16 vCPUs (AMD EPYC).", "Together these used 6.7 vCPU-hours.", "These runs were for 3 cuts of its faces together."]}}